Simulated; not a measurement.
{"formula": "Ca2CrNbO6", "space_group": "I4/m", "property": "electric field gradients and quadrupole couplings", "method": {"name": "r²SCAN+U (U = 1 eV on Cr)", "program": "dft", "known_error": "In our tests on 74 crystals, none a known magnet or with a U, 83 quadrupole couplings lay typically 10% from the measured ones, but small ones can be far off, and in four salts with nearly degenerate d orbitals Fe's Mössbauer splittings were mostly 1.6 to 3 times too large."}, "notes": ["The gradients are for atoms at rest. Vzz is the tensor's principal value of largest size. A coupling is the size of eQVzz/h, for the isotope's tabulated quadrupole moment Q (Stone, IAEA, INDC(NDS)-0833, 2021). A site's number counts its element's sites in the structure's order.", "The gradients are those of the magnetic state, whose order, uneven filling of the orbitals or slight distortion can give a site a gradient or an asymmetry that the structure's symmetry forbids. Where it makes a site's atoms differ, the largest is given. An NQR line leaves out the hyperfine field of that order, which would split it.", "The remaining notes are on the crystal's structure and ground state.", "In our tests on oxides, the gap in r²SCAN with a U missed measured ones by 0.5 eV on average, and was about as often too wide as too narrow.", "r²SCAN+U can choose the wrong magnetic order, or give one to a crystal that really has none."], "structure": {"cell": {"a": 5.422, "c": 7.849}, "sites": [["Ca", "4d", 0, 0.5, 0.25], ["Cr", "2a", 0, 0, 0], ["Nb", "2b", 0, 0, 0.5], ["O", "4e", 0, 0, 0.2493], ["O", "8h", 0.1882, 0.3115, 0]], "relaxed_in": "r²SCAN+U (U = 1 eV on Cr)", "starting_structure": "a calculated one from the Open Quantum Materials Database"}, "values": {"sites": {"Ca": {"Vzz_1e21_V_per_m2": -3.74, "asymmetry": 0.0, "isotope": "43Ca", "quadrupole_coupling_size_MHz": 3.69, "highest_NQR_line_MHz": 0.791}, "Cr": {"Vzz_1e21_V_per_m2": -0.196, "asymmetry": 0.0, "isotope": "53Cr", "quadrupole_coupling_size_MHz": 0.712, "highest_NQR_line_MHz": 0.356}, "Nb": {"Vzz_1e21_V_per_m2": 0.43, "asymmetry": 0.0, "Vzz_axis": "along c (towards a neighbouring O)", "isotope": "93Nb", "quadrupole_coupling_size_MHz": 3.3, "highest_NQR_line_MHz": 0.55}, "O1": {"Vzz_1e21_V_per_m2": 1.72, "asymmetry": 0.0, "isotope": "17O", "quadrupole_coupling_size_MHz": 1.07, "highest_NQR_line_MHz": 0.32}, "O2": {"Vzz_1e21_V_per_m2": 2.89, "asymmetry": 0.51, "isotope": "17O", "quadrupole_coupling_size_MHz": 1.79, "highest_NQR_line_MHz": 0.514}}}, "ground_state": {"method": "r²SCAN+U", "program": "dft", "energy_above_hull_meV_per_atom": 27, "magnetic_order": "antiferromagnetic"}, "notes_on_the_results": {"notes": ["By Löwdin's projections, Nb's d orbitals hold 3.15 electrons, and dxy + dx²−y² − (dxz + dyz)/2 − dz² is 0.00, with z along the axis of Vzz. These counts move charge from anions to cations, so they compare only between sites with like neighbours, and to about 0.03 electron. A positive imbalance makes Vzz more positive, but uneven p orbitals, which aren't counted, often outweigh it.", "The remaining notes are on the crystal's structure and ground state.", "The crystal lies 27 meV per atom above another structure of this formula, one from our own calculations in space group P2_1/c."]}, "run_times": {"this_property": ["r²SCAN+U single point with electric field gradients (20 atoms, 200 k-points, spin-polarised): 19 s on 16 vCPUs (AMD EPYC).", "r²SCAN+U single point (20 atoms, 200 k-points, spin-polarised): 24 s on 16 vCPUs (AMD EPYC).", "Together these used 11 vCPU-minutes."]}}